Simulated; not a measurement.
{"molecule": "Rh(allyl)2", "what": "How bis(allyl)rhodium ionises, takes up an electron and breaks into ions, in the gas", "formula": "C6H10Rh", "ligands": {"allyl": "allyl"}, "about": "Each species is calculated as one molecule in vacuum, in its lowest form found. Molecules are chosen to fill series, and some have never been made.", "series": ["The ions of M(allyl)2, in the gas", "The ions of RhX2, in the gas", "The ions of Rh(allyl)ₙ, in the gas", "Ions by the loss of allyl from M(allyl)2, in the gas", "Ions by the loss of X from RhX2, in the gas", "Ions by the loss of allyl from Rh(allyl)ₙ, in the gas"], "method": {"program": "PySCF 2.15.1, with density fitting. Our own code converges most of its orbitals, by direct minimisation, moves the atoms, and does some of its sums in a faster order.", "structures": "Relaxed in ωB97X-D3(BJ) and def2-TZVP (def2-SVP on C and H past 12 atoms), with core potentials beyond Kr, and with diffuse s and p functions for an anion. Differences of its forces gave the harmonic vibrations. Hirshfeld's charges and spins rest on spherical, spin-restricted Hartree–Fock atoms in their ground configurations, with fractional fillings.", "search": "A neutral's shapes, conformers and spins were searched with the learned potential OrbMol-v2, and then with DFT. Each ion was relaxed in its likely spins, first in def2-SVP, from the neutral's structure, from forms that the potential proposed and, with up to 8 atoms, from stretched and bent ones. It's the lowest form that any start reached, even if its bonds changed. Other isomers weren't searched for, and may lie lower.", "energies": "Differences of single points on those structures, with all electrons and scalar relativity (X2C), in x2c-TZVPPall with diffuse s, p and d functions (on H, x2c-TZVPall with a diffuse s). Each electronic state is the lowest found in ωB97X-D3(BJ), and the other methods start from it. Open shells are unrestricted, and so is a singlet where that was found to lower it. The main method is ωB97M-V, whose VV10 term is added after convergence, and B2GP-PLYP is a double hybrid. Each species has the spin that is lowest in ωB97M-V, unless all three other functionals put another lower. PBE0, and r²SCAN more so, tend to spread a hole or an extra electron too widely, which makes such ions too stable. An anion counts only if it holds its electron, in ωB97M-V and at its own structure, since the energy of one that doesn't depends on the basis.", "CCSD(T)": "On BHandHLYP's determinant of the same state, in x2c-QZVPPall with diffuse s to f functions (on H, x2c-TZVPPall with diffuse s and p). The empty orbitals are cut to the natural ones with fillings over about 10⁻⁴, and MP2 adds the rest. The valence is correlated, with the outer core of groups 1 to 12 and the filled d shell of groups 13 and 14. It isn't extrapolated to a complete basis.", "shared_terms": "Every method's value includes the same spin–orbit shift, from two-component X2C with Boettger's screening, in a split-valence basis, with 30% exact and 70% non-collinear Slater exchange, whose spin part is scaled where a transition metal's spin would otherwise change. In tests that scaling itself lowered a state by up to 0.14 eV (2% of an ionisation energy), and which states had it isn't recorded. The shift can also miss much of a degenerate level's lowering, which matters most in small radicals of heavy metals. Adiabatic values and thresholds are for 0 K, with the same unscaled zero-point energies. Vertical ones have none. An affinity is positive where the anion lies below the neutral.", "neutrals_whose_search_was_refined_in_PBE0-D3(BJ)_in_dft": ["Rh(allyl)2", "Rh(allyl)", "allyl"]}, "checks_against_measurements": ["On 24 measured vertical ionisation energies of transition metals' compounds (d⁰ and d¹⁰ halides and oxides, metallocenes and two carbonyls), ωB97M-V is off by a mean of 0.22 eV (2.3%), which passes the limit of 5% that was set beforehand, as do its trends. It had no case like this one, so this counts as unchecked.", "On 23 measured adiabatic ionisation energies of transition metals' compounds (small oxides, carbonyls, Cp compounds and three monofluorides), ωB97M-V is off by a mean of 0.22 eV (2.9%), which passes the limit of 5% that was set beforehand, as do its trends. It had no case like this one, so this counts as unchecked.", "On 36 measured adiabatic electron affinities of transition metals' compounds (mostly oxides and carbonyls, with only two halides), ωB97M-V is off by a mean of 0.20 eV (9.8%), which passes the limit of 12% that was set beforehand, as do its trends. It had no case like this one, so this counts as unchecked.", "On 14 measured vertical detachment energies (two thirds of them of metal halides' closed-shell anions), ωB97M-V is off by a mean of 0.13 eV (2.7%), but that is too few to judge. It gave no value for 1 more. Its mean signed error is -2.0%, and its largest is 0.22 eV. Its differences between related molecules are 17% off, and 5 of the 5 that are clearly not zero have the right sign. The other methods' mean errors are PBE0-D3(BJ) 11.1% on 14, r²SCAN-D4 15.0% on 14, B2GP-PLYP-D3(BJ) 5.4% on 14, CCSD(T) 1.2% on 14.", "On 16 measured thresholds of dissociative ionisation (of halomethanes, three hydrides and three carbonyls), ωB97M-V is off by a mean of 0.25 eV (2.1%), which passes the limit of 3% that was set beforehand, as do its trends. It had no case like this one, so this counts as unchecked.", "Vertical affinities and the other thresholds have no check of their own."], "check_of_the_search": "120 of these molecules, of up to 25 atoms, were drawn at random and calculated again from other starts, with twice the search. Of 63 main-group ones, 59 kept their ionisation energies and adiabatic affinity within 0.05 eV (about 0.5% of an ionisation energy), and in 1 a value changed by over 0.2 eV or only one search found the ion. Of 57 with a transition metal, 54 kept their ionisation energies and adiabatic affinity within 0.05 eV (about 0.5% of an ionisation energy), and in none a value changed by over 0.2 eV or only one search found the ion.", "check_in_a_second_code": "Psi4 1.11 repeated ωB97M-V's single points for 56 small molecules drawn at random, from its own first guess and with no search for the electronic state. Of 99 adiabatic ionisation energies and affinities, 88 agree within 0.02 eV (about 0.2% of an ionisation energy, or 1% of an affinity), and 9 differ by over 0.1 eV. In 8 of those Psi4's total energies are the higher, as they would be if it stopped in a higher state. The median difference is 0.3 meV. ", "doubts": ["Some of these results are doubtful; see the notes after them."], "ionisation": {"vertical_ionisation_energy": {"eV": {"ωB97M-V": 7.38, "PBE0-D3(BJ)": 7.33, "r²SCAN-D4": 7.24, "B2GP-PLYP-D3(BJ)": 7.38, "CCSD(T)": 7.27}, "agreement": "They agree on its sign, and span 0.14 eV (2% of ωB97M-V's).", "of_which_eV": {"spin–orbit": -0.02}}, "adiabatic_ionisation_energy": {"eV": {"ωB97M-V": 6.28, "PBE0-D3(BJ)": 6.31, "r²SCAN-D4": 6.34, "B2GP-PLYP-D3(BJ)": 6.09, "CCSD(T)": 6.27}, "agreement": "They agree on its sign, and span 0.25 eV (4% of ωB97M-V's).", "of_which_eV": {"zero-point": 0.04, "spin–orbit": 0.02}}, "the_ion's_relaxation_from_the_neutral's_structure_in_ωB97M-V_eV": -1.18, "the_orbital_that_is_emptied_in_ωB97M-V": {"percent_on": {"Rh 4d": 48, "C 2p": 47}, "rms_radius_Å": 1.8, "note": "One of the two states is a broken-symmetry singlet, which can make this orbital too local.", "without_that_electron_it_is_a": "singlet"}}, "attachment": {"vertical_electron_affinity": {"eV": {"ωB97M-V": 1.16, "PBE0-D3(BJ)": 1.11, "r²SCAN-D4": 1.11, "B2GP-PLYP-D3(BJ)": 1.43, "CCSD(T)": 1.31}, "agreement": "They agree on its sign, and span 0.32 eV (28% of ωB97M-V's).", "of_which_eV": {"spin–orbit": -0.02}}, "adiabatic_electron_affinity": {"eV": {"ωB97M-V": 1.47, "PBE0-D3(BJ)": 1.43, "r²SCAN-D4": 1.43, "B2GP-PLYP-D3(BJ)": 1.72, "CCSD(T)": 1.62}, "agreement": "They agree on its sign, and span 0.29 eV (20% of ωB97M-V's).", "of_which_eV": {"zero-point": 0.09, "spin–orbit": -0.02}}, "anion's_vertical_detachment_energy": {"eV": {"ωB97M-V": 1.53, "PBE0-D3(BJ)": 1.48, "r²SCAN-D4": 1.58, "B2GP-PLYP-D3(BJ)": 1.84, "CCSD(T)": 1.77}, "agreement": "They agree on its sign, and span 0.36 eV (24% of ωB97M-V's).", "of_which_eV": {"spin–orbit": -0.08}}, "the_ion's_relaxation_from_the_neutral's_structure_in_ωB97M-V_eV": -0.22, "the_extra_electron's_orbital_in_the_relaxed_anion_in_ωB97M-V": {"percent_on": {"Rh 4d": 82, "Rh 5s": 8, "C 2p": 8}, "rms_radius_Å": 1.3, "without_that_electron_it_is_a": "doublet"}}, "breaking": {"a_threshold_is": "The least energy that an electron has to bring, for two parts at rest in their lowest forms. An ion can appear later than that, since no barrier or rate of breaking is calculated, and attachment happens only at the molecule's resonances, which aren't calculated either. A negative threshold means that the step gives out energy. To break a bond into neutrals or an ion pair, an electron usually has to excite the molecule first, which can take several eV more than the energy given. Only the breaks that are listed were calculated, and another, such as one within a ligand or the loss of H2 or HX, may need less.", "breaks": [{"parts": [{"species": "Rh(allyl)", "name": "(allyl)rhodium", "spins": {"Rh(allyl)": "singlet", "Rh(allyl)⁺": "doublet", "Rh(allyl)⁻": "doublet"}, "in_ωB97M-V_eV": {"adiabatic ionisation energy": 6.83, "adiabatic electron affinity": 0.1}}, {"species": "allyl", "name": "allyl radical", "spins": {"allyl": "doublet", "allyl⁺": "singlet", "allyl⁻": "singlet"}, "in_ωB97M-V_eV": {"adiabatic ionisation energy": 8.01, "adiabatic electron affinity": 0.49}}], "thresholds": [{"bond dissociation energy at 0 K": "Rh(allyl)2 → Rh(allyl) + allyl", "eV": {"ωB97M-V": 2.5, "PBE0-D3(BJ)": 2.54, "r²SCAN-D4": 2.64, "B2GP-PLYP-D3(BJ)": 2.55, "CCSD(T)": 2.64}, "agreement": "They agree on its sign, and span 0.14 eV (6% of ωB97M-V's).", "of_which_eV": {"zero-point": -0.15, "spin–orbit": 0.02}}, {"dissociative ionisation": "e⁻ + Rh(allyl)2 → Rh(allyl)⁺ + allyl + 2 e⁻", "eV": {"ωB97M-V": 9.33, "PBE0-D3(BJ)": 9.4, "r²SCAN-D4": 9.57, "B2GP-PLYP-D3(BJ)": 9.68, "CCSD(T)": 9.68}, "agreement": "They agree on its sign, and span 0.35 eV (4% of ωB97M-V's).", "of_which_eV": {"zero-point": -0.12, "spin–orbit": -0.01}, "dissociation_energy_of_Rh(allyl)2⁺_into_these_in_ωB97M-V_eV": 3.05}, {"dissociative ionisation": "e⁻ + Rh(allyl)2 → Rh(allyl) + allyl⁺ + 2 e⁻", "eV": {"ωB97M-V": 10.51, "PBE0-D3(BJ)": 10.73, "r²SCAN-D4": 10.94, "B2GP-PLYP-D3(BJ)": 10.53, "CCSD(T)": 10.73}, "agreement": "They agree on its sign, and span 0.43 eV (4% of ωB97M-V's).", "of_which_eV": {"zero-point": -0.09, "spin–orbit": 0.02}, "dissociation_energy_of_Rh(allyl)2⁺_into_these_in_ωB97M-V_eV": 4.23}, {"dissociative attachment": "e⁻ + Rh(allyl)2 → Rh(allyl)⁻ + allyl", "eV": {"ωB97M-V": 2.4, "PBE0-D3(BJ)": 2.26, "r²SCAN-D4": 2.27, "B2GP-PLYP-D3(BJ)": 2.32, "CCSD(T)": 2.32}, "agreement": "They agree on its sign, and span 0.14 eV (6% of ωB97M-V's).", "of_which_eV": {"zero-point": -0.17, "spin–orbit": 0.01}, "dissociation_energy_of_Rh(allyl)2⁻_into_these_in_ωB97M-V_eV": 3.86}, {"dissociative attachment": "e⁻ + Rh(allyl)2 → Rh(allyl) + allyl⁻", "eV": {"ωB97M-V": 2.01, "PBE0-D3(BJ)": 2.14, "r²SCAN-D4": 2.3, "B2GP-PLYP-D3(BJ)": 2.09, "CCSD(T)": 2.17}, "agreement": "They agree on its sign, and span 0.29 eV (14% of ωB97M-V's).", "of_which_eV": {"zero-point": -0.22, "spin–orbit": 0.02}, "dissociation_energy_of_Rh(allyl)2⁻_into_these_in_ωB97M-V_eV": 3.48}, {"ion pair": "e⁻ + Rh(allyl)2 → Rh(allyl)⁺ + allyl⁻ + e⁻", "eV": {"ωB97M-V": 8.84, "PBE0-D3(BJ)": 9.0, "r²SCAN-D4": 9.23, "B2GP-PLYP-D3(BJ)": 9.21, "CCSD(T)": 9.21}, "agreement": "They agree on its sign, and span 0.39 eV (4% of ωB97M-V's).", "of_which_eV": {"zero-point": -0.2, "spin–orbit": -0.01}}]}], "notes": ["In ωB97M-V the lowest dissociative ionisation here is e⁻ + Rh(allyl)2 → Rh(allyl)⁺ + allyl + 2 e⁻, at 9.33 eV. It's the lowest in the other methods too.", "In ωB97M-V the lowest dissociative attachment here is e⁻ + Rh(allyl)2 → Rh(allyl) + allyl⁻, at 2.01 eV. Another is lower in r²SCAN-D4."]}, "structures": [{"species": "Rh(allyl)2", "spin": "doublet", "⟨S²⟩_in_ωB97M-V": 0.75, "in_ωB97X-D3(BJ)": {"parts": [{"part": "Rh", "count": 1, "Hirshfeld_charge_e": 0.3, "Hirshfeld_spin": 0.81}, {"part": "allyl", "count": 2, "distances_Å": {"Rh–C": [2.105, 2.15, 2.15]}, "Hirshfeld_charge_e": -0.15, "Hirshfeld_spin": 0.1}], "angles_degrees": {"allyl–Rh–allyl": [156]}, "zero_point_energy_eV": 3.875, "atoms_Å": "Rh 0.000 0.000 0.000; C 0.615 -1.350 -1.556; C 1.406 -1.518 -0.389; C 0.766 -1.824 0.841; H -0.258 -1.992 -1.721; H 1.088 -0.970 -2.467; H 2.446 -1.169 -0.385; H 1.355 -1.807 1.764; H -0.096 -2.500 0.855; C -1.469 0.584 1.457; C -1.407 1.516 0.389; C -1.617 1.060 -0.939; H -2.210 -0.223 1.437; H -1.161 0.904 2.458; H -0.959 2.503 0.557; H -2.368 0.288 -1.140; H -1.425 1.745 -1.772"}}, {"species": "Rh(allyl)2⁺", "spin": "singlet", "spins_relaxed": ["singlet", "triplet"], "starts_relaxed": {"by the learned potential": 34, "by DFT": 3}, "in_ωB97X-D3(BJ)": {"parts": [{"part": "Rh", "count": 1, "Hirshfeld_charge_e": 0.48}, {"part": "allyl", "count": 2, "distances_Å": {"Rh–C": [2.049, 2.171, 2.171]}, "Hirshfeld_charge_e": 0.26}], "angles_degrees": {"allyl–Rh–allyl": [136]}, "zero_point_energy_eV": 3.911, "atoms_Å": "Rh 0.000 0.000 0.000; C -0.399 0.461 -1.956; C -1.603 -0.134 -1.458; C -2.110 0.425 -0.287; H 0.167 -0.052 -2.740; H -0.314 1.558 -1.973; H -1.919 -1.130 -1.785; H -2.005 1.507 -0.106; H -2.876 -0.090 0.300; C 0.751 -1.893 -0.220; C 1.890 -1.027 -0.305; C 2.038 -0.124 0.745; H 0.514 -2.368 0.743; H 0.454 -2.474 -1.100; H 2.412 -0.871 -1.255; H 1.736 -0.415 1.764; H 2.723 0.725 0.668"}}, {"species": "Rh(allyl)2⁻", "spin": "singlet", "spins_relaxed": ["singlet", "triplet"], "starts_relaxed": {"by the learned potential": 30, "by DFT": 3}, "in_ωB97X-D3(BJ)": {"parts": [{"part": "Rh", "count": 1, "Hirshfeld_charge_e": 0.13}, {"part": "allyl", "count": 2, "distances_Å": {"Rh–C": [2.067, 2.156, 2.156]}, "Hirshfeld_charge_e": -0.56}], "angles_degrees": {"allyl–Rh–allyl": [179]}, "zero_point_energy_eV": 3.788, "atoms_Å": "Rh 0.000 0.000 0.000; C 2.091 -0.514 0.103; C 1.239 -1.654 0.009; C 0.341 -1.830 -1.086; H 2.559 -0.098 -0.801; H 2.681 -0.386 1.019; H 1.115 -2.290 0.896; H -0.357 -2.675 -1.049; H 0.642 -1.533 -2.101; C -1.970 0.714 -0.503; C -1.448 1.305 0.686; C -0.220 2.032 0.685; H -1.876 1.236 -1.466; H -2.862 0.083 -0.416; H -1.882 1.010 1.652; H 0.041 2.673 -0.169; H 0.177 2.373 1.648"}}], "notes_on_the_results": {"doubts": ["ωB97M-V is 0.37 eV from CCSD(T) for e⁻ + Rh(allyl)2 → Rh(allyl)⁺ + allyl⁻ + e⁻ (and over 0.35 eV for 1 more threshold), so the main value is unsure.", "In ωB97M-V, Rh(allyl)2⁺ at the neutral's structure is a mixture of spins (⟨S²⟩ is 0.38, against 0.00 for a pure singlet), and no energy is corrected for that."]}, "run_times": ["ωB97X-D3(BJ) relaxations of a neutral species, with its vibrations, and its single points in four functionals and with spin–orbit coupling, and its ions at that structure, its Hartree–Fock orbitals and its dipole in small fields, in PySCF (17 atoms): 1,501 s on 8 vCPUs (AMD EPYC).", "CCSD(T) in a quadruple-zeta basis, in PySCF, 6 runs (17 atoms): 570 to 7,644 s each on 32 vCPUs (AMD EPYC, Intel Xeon).", "search over the ions' shapes, conformers and spins, with the learned potential OrbMol-v2, 3 runs (8 to 17 atoms): 29 to 152 s each on 4 vCPUs (AMD EPYC).", "ωB97X-D3(BJ) relaxations of a cation, with its vibrations, and its single points in four functionals and with spin–orbit coupling, in PySCF (17 atoms): 688 s on 8 vCPUs (AMD EPYC).", "ωB97X-D3(BJ) relaxations of an anion, with its vibrations, and its single points in four functionals and with spin–orbit coupling, in PySCF (17 atoms): 823 s on 8 vCPUs (AMD EPYC).", "ωB97X-D3(BJ) relaxations of a neutral species, with its vibrations, and its single points in four functionals and with spin–orbit coupling, and its ions at that structure, its Hartree–Fock orbitals and its dipole in small fields, in PySCF, 2 runs (8 to 9 atoms): 275 to 614 s each on 4 vCPUs (AMD EPYC).", "CCSD(T) in a quadruple-zeta basis, in PySCF, 6 runs (9 atoms): 119 to 1,018 s each on 16 vCPUs (AMD EPYC, Intel Xeon).", "ωB97X-D3(BJ) relaxations of a cation, with its vibrations, and its single points in four functionals and with spin–orbit coupling, in PySCF, 2 runs (8 to 9 atoms): 130 to 571 s each on 4 vCPUs (AMD EPYC).", "ωB97X-D3(BJ) relaxations of an anion, with its vibrations, and its single points in four functionals and with spin–orbit coupling, in PySCF, 2 runs (8 to 9 atoms): 205 to 757 s each on 4 vCPUs (AMD EPYC).", "CCSD(T) in a quadruple-zeta basis, in PySCF, 3 runs (8 atoms): 22 to 119 s each on 4 vCPUs (AMD EPYC).", "a repeat of two charges' ωB97M-V single points, for the orbital between them, in PySCF (17 atoms): 243 s on 8 vCPUs (Intel Xeon)."]}